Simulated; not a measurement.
{"formula": "RbLiHgF6", "space_group": "P312", "property": "effective masses", "method": {"name": "r²SCAN without spin–orbit coupling or phonons, as the bare bands' conductivity masses, averaged over each edge's carriers at 300 K", "program": "The DFT code and BoltzTraP2 26.3.1"}, "notes": ["A carrier's mass is the harmonic mean over directions.", "The distance to the next band is the least at one k-point, among the states within 0.1 eV of the edge.", "A density-of-states mass is that of one band with both spins which would hold as many carriers.", "Spin–orbit coupling on its heavy atoms can change the masses markedly.", "The moments are held in their order, which a real crystal may have lost at 300 K. Another order, even of nearly the same energy, can halve or double a heavy mass.", "Values are capped at 50 mₑ. A heavier mass is only rough, and the interpolation's noise can make it far too light.", "Coordinates of k are in the reciprocal axes of the conventional cell.", "The remaining notes are on the crystal's structure and ground state.", "The gap of a halide in r²SCAN is typically 25 to 35% too narrow, by our tests.", "r²SCAN can choose the wrong magnetic order, or give one to a crystal that really has none."], "caution": "Some of these results are doubtful; see the notes after them.", "values": {"electron_mass_mₑ": 9.4, "electron_masses_by_direction_mₑ": {"in the ab plane": 6.8, "along c": 42}, "electron_density_of_states_mass_mₑ": 7.4, "effective_density_of_conduction_states_at_300_K_per_cm3": 5.1e+20, "conduction_bottom_at": "near k = (0.66, −0.33, 0.07)", "distance_to_the_next_conduction_band_of_its_spin_eV": 0.08, "distance_to_the_conduction_bottom_of_the_other_spin_eV": 4.42, "hole_mass_mₑ": 24, "hole_masses_by_direction_mₑ": {"in the ab plane": 19, "along c": "over 50"}, "hole_density_of_states_mass_mₑ": 17, "effective_density_of_valence_states_at_300_K_per_cm3": 1.8e+21, "valence_top_at": "near k = (0.34, 0.32, 0.19)", "distance_to_the_next_valence_band_of_its_spin_eV": 0.0, "distance_to_the_valence_top_of_the_other_spin_eV": 0.69}, "structure": {"cell": {"a": 5.401, "c": 6.19}, "sites": [["Rb", "1a", 0, 0, 0], ["Li", "1d", "1/3", "2/3", 0.5], ["Hg", "1f", "2/3", "1/3", 0.5], ["F", "6l", 0.0065, 0.3735, 0.6847]], "relaxed_in": "r²SCAN", "starting_structure": "a calculated one from the Alexandria database"}, "ground_state": {"method": "r²SCAN", "program": "dft", "energy_above_hull_meV_per_atom": 35, "magnetic_order": "ferromagnetic", "kind_of_order_is_decided_in_this_method": false}, "notes_on_the_results": {"notes": ["Holes, whose edge lies at a point near k = (0.34, 0.32, 0.19): 18.9 mₑ in the ab plane and 55 along c, with a harmonic mean of 24.2. Their density-of-states mass, that of one band with both spins which would hold as many carriers as all their valleys do, is 17.0 mₑ. At the edge's own wavevector, the next band of its spin lies 0.20 eV lower. Among the states within 0.1 eV of the edge, that vertical distance falls to zero. The other spin's edge lies about 0.69 eV lower.", "The gap of these bands, 1.13 eV, is well under HSE06's, 2.46, so their edges may be other states than the real ones, or have other shapes.", "The remaining notes are on the crystal's structure and ground state.", "The magnetic order is undecided, since the lowest states are too close to rank with confidence."], "on_the_method": {"known_error": "We have no test on magnets or on bands as narrow as its electrons' and holes', whose masses depend strongly on the functional, and whose real carriers often hop as small polarons."}}, "run_times": {"this_property": ["r²SCAN single point with band energies, 4 runs (9 atoms, 294 k-points, spin-polarised): from 10 s (bands at 101 k-points) to 19 s (bands at 320 k-points) on 16 vCPUs, summing to 61 s.", "r²SCAN single point with band energies (9 atoms, 294 k-points, bands at 2 k-points, spin-polarised): 21 s on 4 vCPUs (Intel Xeon).", "BoltzTraP2, band interpolation and Boltzmann transport (9 atoms, 4 bands, 120 irreducible k-points): 4 s on 4 vCPUs (Intel Xeon).", "Together these used 18 vCPU-minutes."]}}